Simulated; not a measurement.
{"formula": "LaRh2P2", "space_group": "P4/nmm", "property": "optical response and colour of a metal", "method": {"name": "r²SCAN", "program": "dft", "known_error": "In our tests on 21 metals, its reflectance near 633 nm missed the measured one by 4 percentage points in the median, but by 19 to 28 in copper, TiN and AuAl₂, and in an earlier test by 38 in VN."}, "notes": ["The spectrum is that of independent particles, without local fields or spin–orbit coupling. The free electrons' damping isn't calculated, but taken as 0.1 eV. The transitions between bands are smeared by 0.1 eV, and their lifetimes, which would smooth peaks and dips, are left out.", "A reflectance is a flat surface's at normal incidence, and the colour is that of its mirror reflection in daylight. They and ε are means over polarisations. The film is free-standing and has that mean ε, and the sunlight is AM1.5G. The sphere is far smaller than the wavelength, and a value for a range is a mean over photon energy.", "r²SCAN misplaces the f levels of La, so the transitions from or to them are unreliable.", "The lowest plasmon is taken as the first energy at which ε₁ rises through zero with an ε₂ under 2, or under 5 if that zero is sharp. The strongest peak of energy loss can lie far higher. Over 8 eV ε₁ often grazes zero, so the plasmon can be many eV wide, and another zero could have counted. Its energy hasn't been tested against measurement."], "values": {"unscreened_plasma_energy_of_free_electrons_eV": 3.25, "least_unscreened_plasma_energy_over_polarisations_eV": 2.11, "polarisation_of_plasmon_and_onset": "across c", "lowest_plasmon_eV": 16.56, "interband_onset_eV": null, "reflectance_percent": {"450 nm": 42, "550 nm": 42, "633 nm": 51, "650 nm": 51}, "permittivity_at_633_nm": {"ε1": -0.03, "ε2": 17}, "interband_ε2": {"0.5 eV": 51, "0.75 eV": 34, "1 eV": 23, "1.25 eV": 19, "1.5 eV": 22, "2 eV": 16, "3 eV": 12, "5 eV": 9.4}, "plasmonic_quality_−ε1/ε2_at_633_nm": 0.0, "colour_CIELAB": {"L*": 72, "a*": 5, "b*": 4, "C*": 6}, "sunlight_absorbed_by_an_opaque_piece_percent": 49, "daylight_through_a_10_nm_film_percent": 34, "width_of_hyperbolic_range_eV": 0.0, "absorption_of_a_small_sphere_in_water_um2_per_um3": {"400 to 700 nm": 16, "700 to 1350 nm": 6.4}, "mean_interband_ε2_from_800_to_2500_nm": 27}, "structure": {"origin_choice": 2, "cell": {"a": 4.201, "c": 9.608}, "sites": [["La", "2c", 0.25, 0.25, 0.258], ["Rh", "2a", 0.75, 0.25, 0], ["Rh", "2c", 0.25, 0.25, 0.6094], ["P", "2b", 0.75, 0.25, 0.5], ["P", "2c", 0.25, 0.25, 0.8631]], "relaxed_in": "r²SCAN", "starting_structure": "a calculated one from the Materials Project"}, "ground_state": {"method": "r²SCAN", "program": "dft", "energy_above_hull_meV_per_atom": 2, "magnetic_order": "none"}, "notes_on_the_results": {"notes": ["The DFT code found the electrons' ground state again for the spectrum, with its own PAW datasets, at the structure that an earlier build had relaxed. The spectrum's ε₁ includes, at each photon energy, the part from the empty bands above those that are summed, and from the atoms' cores where their datasets allow that.", "The free electrons' plasma energy is 3.25 eV (3.7 across c and 2.1 along c). The plasmon is given for light polarised across c, where the crystal conducts best. That polarisation's ε₁ first rises through zero at 1.12 eV, but with an ε₂ of 18 that is too damped to count as a plasmon. The lowest zero that is sharp, or has little loss, is the plasmon at 16.56 eV.", "Up to 8 eV, the mean ε₂ of the transitions between bands has a local peak of 8.5 at 7.2 eV. For light polarised across c, the ε₂ of the transitions between bands is already over 1 at 0.3 eV, the lowest energy that is looked at, so no onset is given. A clear window, in which it stays under 1 just above the plasmon, is looked for only where the plasmon lies under 5 eV.", "At 633 nm, by axis, ε is 2.0 + 16i across c and −4.1 + 18i along c. Depending on the polarisation, it reflects 48% across c and 57% along c, a contrast of 9 points.", "The absorption of a small sphere of it in water has no strong, clear peak between 0.5 and 5 eV, but rises to 44 μm² per μm³ by 5 eV. The sphere's plasmon needs ε₁ near −3.5 and a small ε₂.", "From 1.80 eV to 2.43 eV, ε₁ is negative for one polarisation and positive for another, and that is the widest of several such stretches. But to count as hyperbolic it has to be larger in size than ε₂ in both, and no such range is 0.05 eV wide. Within that stretch it comes nearest at 2.13 eV, where ε is 2.1 + 12i across c and −2.4 + 14i along c.", "ε₁ only grazes zero at the plasmon of 16.56 eV, so a small change in ε₁ would remove that crossing. At energies just above the plasmon it stays under 0.02, and it turns negative again at 16.65 eV. Its widest positive stretch after that is from 17.74 eV to 21.53 eV."]}, "run_times": {"this_property": ["r²SCAN single point with independent-particle optics (10 atoms, 384 k-points, 96 empty bands, k·p interpolation between 192 of the k-points): 62 s on 16 vCPUs (Intel Xeon)."]}}